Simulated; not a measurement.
{"formula": "LaIr4Zn8", "space_group": "I4/mmm", "property": "relaxed structure and formation energy", "method": {"name": "r²SCAN", "program": "dft", "known_error": "On alloys and other crystals with few anions or none in our tests, it missed measured formation enthalpies by 0.05 eV per atom and volumes by 1.5% on average. Its competing phases and elements may have used any of our builds. Put on one zero, their energies agreed within 0.13 meV per atom in nine of ten, but about one magnetic run in fifty ended in another state."}, "notes": ["A learned potential took the relaxation's first steps, and DFT finished it. No distortion of lower symmetry was looked for, except any that an order of spins or orbitals brings, so the crystal may be unstable against one.", "The values with spin–orbit coupling rest on a further run, with no atom moved. All the others leave it out.", "The hull is built from a list of measured and predicted phases of these elements, in the same method. Most of those were relaxed by a learned potential and then loosely by DFT, which in a few left the potential's cell as it was.", "In our tests the cohesive energies of 22 transition metals missed by 0.4 eV per atom on average, and a compound carries its elements' errors in proportion.", "The states at the Fermi level are averaged over about 0.1 eV.", "A label such as Zn1 counts that element's sites, in the structure's order.", "The formation energy is relative to double hcp La, fcc Ir and hcp Zn.", "Our list of phases has no other structure of this formula, so none was compared."], "values": {"formation_energy_eV_per_atom": -0.375, "energy_above_hull_meV_per_atom": 46, "cohesive_energy_eV_per_atom": 3.78, "band_gap_eV": 0.0, "states_at_fermi_level_per_eV_per_atom": 0.34, "unenhanced_sommerfeld_coefficient_mJ_per_K2_per_mol_of_atoms": 0.81, "density_g_per_cm3": 11.54, "volume_Å3_per_atom": 15.83, "magnetic_order": "none", "formation_energy_with_spin_orbit_eV_per_atom": -0.367, "band_gap_with_spin_orbit_eV": 0.0, "states_at_fermi_level_with_spin_orbit_per_eV_per_atom": 0.37, "dimensions_of_bonding": 3, "is_polar": false, "nearest_neighbours_Å": {"Ir–Zn": 2.57, "Zn–Zn": 2.68, "La–Zn": 2.94}, "neighbours": {"La": "12 Zn (4 at 2.94 and 8 at 3.42 Å) and 8 Ir at 3.34 Å", "Ir": "8 Zn (4 at 2.57 and 4 at 2.68 Å), 2 Ir at 2.79 Å and 2 La at 3.34 Å [icosahedron]", "Zn1": "5 Zn (2 at 2.68, 1 at 2.70 and 2 at 2.95 Å), 4 Ir at 2.68 Å and 1 La at 2.94 Å", "Zn2": "4 Ir at 2.57 Å, 6 Zn (2 at 2.68, 2 at 2.80 and 2 at 2.95 Å) and 2 La at 3.42 Å [distorted icosahedron]"}, "lowest_mixture_of_other_formulas": [{"formula": "Ir4Zn9", "space_group": "I4/mmm", "share_of_atoms": 0.5, "formation_energy_eV_per_atom": -0.305, "structure_is_from": "our own calculations"}, {"formula": "LaIr2Zn3", "space_group": "P6/mmm", "share_of_atoms": 0.423, "formation_energy_eV_per_atom": -0.569, "structure_is_from": "Alexandria"}, {"formula": "LaIr2Zn9", "space_group": "I4_1/amd", "share_of_atoms": 0.077, "formation_energy_eV_per_atom": -0.358, "structure_is_from": "Alexandria"}], "energy_above_that_mixture_meV_per_atom": 46}, "structure": {"cell": {"a": 8.589, "c": 5.581}, "sites": [["La", "2a", 0, 0, 0], ["Ir", "8f", 0.25, 0.25, 0.25], ["Zn", "8i", 0.3426, 0, 0], ["Zn", "8j", 0.2694, 0.5, 0]], "relaxed_in": "r²SCAN", "before_relaxation": {"source": "a calculated one from the Alexandria database", "space_group": "I4/mmm", "cell": {"a": 8.698, "c": 5.621}, "sites": [["La", "2a", 0, 0, 0], ["Ir", "8f", 0.25, 0.25, 0.25], ["Zn", "8i", 0.3425, 0, 0], ["Zn", "8j", 0.2704, 0.5, 0]]}}, "notes_on_the_results": {"notes": ["The relaxed crystal is itself among the listed phases, one from Alexandria.", "No lower state came from starting with parallel or opposed spins."]}, "run_times": {"relaxation_and_ground_state": ["The learned potential PET-MAD, first guess at the structure, which DFT may not use (13 atoms): 10 s on 4 vCPUs (AMD EPYC).", "r²SCAN single point, 8 runs (13 atoms): from 10 s (160 k-points, light settings) to 24 s (160 k-points, spin-polarised, light settings) on 4 vCPUs (AMD EPYC), summing to 2.3 min.", "r²SCAN single point, 4 runs (spin-polarised, light settings): from 12 s (26 atoms, 80 k-points) to 25 s (26 atoms, 96 k-points) on 16 vCPUs (AMD EPYC), summing to 65 s.", "r²SCAN relaxation (13 atoms, 180 k-points, 6 steps): 10 s on 16 vCPUs (AMD EPYC).", "r²SCAN single point with band energies (13 atoms, 256 k-points, bands at 139 k-points): 13 s on 16 vCPUs (AMD EPYC).", "r²SCAN single point with density of states (13 atoms, 6×6×6 k-mesh, 12×12×12 k-mesh for the density of states): 11 s on 16 vCPUs (AMD EPYC).", "r²SCAN+SOC single point with density of states (13 atoms, 6×6×6 k-mesh, 12×12×12 k-mesh for the density of states): 41 s on 16 vCPUs (AMD EPYC).", "Together these used 47 vCPU-minutes."]}}